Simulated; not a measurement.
{"formula": "(NH4)3Fe(PO3F)2F2", "space_group": "P2_1/m", "property": "altermagnetism and spin splitting", "method": {"name": "r²SCAN+U+rVV10 (U = 2.5 eV on Fe)", "program": "dft", "known_error": "Its classing of a given order agreed with a second analysis for all 137 antiferromagnets in our tests, so it is as sure as the calculated order and structure."}, "notes": ["The remaining notes are on the crystal's structure and ground state.", "In our tests on oxides, the gap in r²SCAN with a U missed measured ones by 0.5 eV on average, and was about as often too wide as too narrow.", "r²SCAN+U+rVV10 can choose the wrong magnetic order, or give one to a crystal that really has none."], "caution": "The crystal's structure or ground state is in some doubt; see the notes after the results.", "values": {"is_altermagnet": false, "largest_spin_moment_within_a_sphere_μB": 4.03}, "structure": {"cell": {"a": 7.945, "b": 5.239, "c": 12.054, "beta": 104.55}, "sites": [["N", "2e", 0.1409, 0.25, 0.4289], ["N", "2e", 0.3746, 0.25, 0.0767], ["N", "2e", 0.7685, 0.25, 0.7568], ["H", "2e", 0.2307, 0.25, 0.3788], ["H", "2e", 0.2656, 0.25, 0.1093], ["H", "2e", 0.3358, 0.25, 0.9889], ["H", "2e", 0.6542, 0.25, 0.7832], ["H", "2e", 0.7402, 0.25, 0.6699], ["H", "2e", 1.0169, 0.25, 0.3791], ["H", "4f", 0.1619, 0.0947, 0.4823], ["H", "4f", 0.1612, 0.5876, 0.214], ["H", "4f", 0.446, 0.0887, 0.1058], ["Fe", "2e", 0.2452, 0.25, 0.7399], ["P", "2e", 0.5968, 0.25, 0.3773], ["P", "2e", 0.8835, 0.25, 0.1232], ["O", "2e", 0.0775, 0.25, 0.1693], ["O", "2e", 0.4092, 0.25, 0.3165], ["O", "4f", 0.2069, 0.5095, 0.8532], ["O", "4f", 0.2996, 0.5123, 0.6342], ["F", "2e", 0.0144, 0.25, 0.6458], ["F", "2e", 0.4864, 0.25, 0.8395], ["F", "2e", 0.6051, 0.25, 0.5114], ["F", "2e", 0.8491, 0.25, -0.0122]], "relaxed_in": "r²SCAN+U+rVV10 (U = 2.5 eV on Fe)", "starting_structure": "a calculated one from the Materials Cloud three-dimensional crystals database, as copied in the data set Massive Atomic Diversity"}, "ground_state": {"method": "r²SCAN+U+rVV10", "program": "dft", "energy_above_hull_meV_per_atom": 0, "magnetic_order": "antiferromagnetic"}, "notes_on_the_results": {"notes": ["In the calculated order, spins are opposed in all of the Fe–Fe pairs at 5.24 Å and in half at 6.65 Å. The real crystal's pattern can be another.", "It isn't an altermagnet, since a translation takes one spin's atoms to the other's, which makes the two spins' bands the same at every k-point. None of the orders that were searched is one.", "The remaining notes are on the crystal's structure and ground state.", "The crystal's relaxation moved far from the starting structure."]}}